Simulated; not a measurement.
{"fragment": "Br", "formula": "Br", "face": "Al₃Ta(110)", "about": "Part of a network of reactions for the thermal atomic layer deposition of Al3Ta on itself. The slab was cut from the crystal at rev-vdW-DF2's lattice (a = 3.846, c = 8.550 Å), and is 8.1 Å thick, with its lowest 57% of atoms held and Al outermost. In rev-vdW-DF2 it had the lowest surface energy of 23 endings of 9 low-index faces that aren't polar, each in its smallest cell, at chemical potentials midway between those of the film's equilibria with its two neighbouring solids. In rev-vdW-DF2's tests of this slab with Cl, CO and an adatom, a finer k-mesh than the energies' moved an energy of adsorption by up to 0.01 eV (0.7%), a wider cell (where the site was the same) by 0.01 eV (0.6%), and more held layers by 0.04 eV (2.3%), where the percentages are of those energies' mean size.", "method": "Plane-wave PAW DFT. rev-vdW-DF2 made the structures and vibrations, from starts that learned potentials proposed, and r²SCAN+rVV10, optB88-vdW and RPBE are single points on those structures. optB88-vdW is close kin to rev-vdW-DF2, so their agreement shows little, and RPBE has no dispersion, so it binds large fragments too weakly. A star marks what is adsorbed. Each fragment is alone in its cell on a clean face, where a film that grows is crowded and rough. Energies are electronic, with no zero-point energy unless they say so. The slab is Al66Ta18, with its lowest 48 atoms held, in a cell of 1.40 nm² by 25 Å, with a dipole correction. Its k-mesh is 2×2 shifted for structures and 3×3 for energies, which are extrapolated from a Gaussian smearing of 0.2 eV. Each energy had a search for lower electronic states. rev-vdW-DF2's also tested for a magnet, and the other methods have spin only where it found one. Free molecules and solids were relaxed in rev-vdW-DF2 too, in cells and meshes of their own, and each method has one cutoff for them and the slab. Atoms count as bonded within 1.22 times the sum of their covalent radii plus 0.1 Å, and hollows of different stacking aren't told apart. Wavenumbers are with the slab held still, so by the reduced mass the stretch of a bond to one of its atoms is too low, by up to about half where that atom is much the lighter.", "search": "The learned potential PET-MAD relaxed 32 starts, which were made by docking it at random sites. Another learned potential relaxed 48 more starts. DFT relaxed 2 of the proposed structures.", "known_errors": ["Against 9 binding energies of H, O and small molecules on Ru, Rh and Ir, derived from measurements, the mean absolute error was 0.33 eV (29% of the mean size) in rev-vdW-DF2, 0.49 (43%) in r²SCAN+rVV10, 0.33 (29%) in optB88-vdW and 0.29 (25%) in RPBE. In rev-vdW-DF2, all of them were too strong. RPBE's error is mostly that of NH₃ and two alkanes, which it binds too weakly or not at all. In rev-vdW-DF2, 7 differences between them of over 0.2 eV (0.61 on average) were 25% off, and 100% had the right sign. So rev-vdW-DF2 missed our pass mark (0.2 eV and 25%, with differences under 50% off and 85% right in sign). Trends between faces are barely tested. No measured case had a halogen, a precursor or a large ligand, or was on Mo or a compound.", "A random 75 early fragments were searched again, about three times as hard and from another seed. In rev-vdW-DF2 that found a state over 0.1 eV lower (3% of a mean formation energy) in 6 of them, by at most 0.8 eV. The larger ones among them had had about 50 to 65 starts on PET-MAD, where later ones have 112."], "adsorption_energy_eV": {"reaction": "Br(g) → Br*", "unpaired_electrons_in_the_gas": 1, "rev-vdW-DF2": -3.42, "r²SCAN+rVV10": -3.46, "optB88-vdW": -3.43, "RPBE": -3.04, "range": "0.42 eV, 13% of their mean size (0.04 eV without RPBE)", "signs": "agree"}, "formation_energy_eV": {"reaction": "HBr(g) → Br* + 0.5 H2(g)", "rev-vdW-DF2": -1.73, "r²SCAN+rVV10": -1.77, "optB88-vdW": -1.8, "RPBE": -1.45, "range": "0.35 eV, 21% of their mean size (0.07 eV without RPBE)", "signs": "agree"}, "desorption": {"about": "Whole, by detailed balance with an ideal gas, assuming that every collision sticks with no barrier, on 15 sites a nm². It may react sooner. The adsorbate's atoms vibrate harmonically on a rigid slab, with imaginary modes and those under 50 cm⁻¹ raised to that, which understates the entropy of what is loosely bound.", "°C": [200, 300, 400], "rev-vdW-DF2_zero_point_change_on_adsorbing_eV": 0.02, "free_energy_of_adsorption_at_10_Pa_eV": {"rev-vdW-DF2": [-2.45, -2.25, -2.05], "r²SCAN+rVV10": [-2.49, -2.3, -2.1], "optB88-vdW": [-2.46, -2.26, -2.06], "RPBE": [-2.07, -1.88, -1.68]}, "log10_rate_constant_per_s": {"rev-vdW-DF2": [-22.1, -15.9, -11.5], "r²SCAN+rVV10": [-22.6, -16.3, -11.8], "optB88-vdW": [-22.3, -16.0, -11.6], "RPBE": [-18.1, -12.6, -8.7], "range": [4.5, 3.7, 3.1], "range_without_RPBE": [0.5, 0.4, 0.3]}}, "in_rev-vdW-DF2": {"bonded": "Br to 2 Al", "bonds_to_the_slab_Å": {"Br1–Al(s)": [2.58, 2.58]}, "bader_charge_e": -0.81, "work_function_eV": {"clean": 4.01, "with_it": 4.29}, "largest_move_of_a_slab_atom_Å": 0.09, "wavenumbers_cm-1": "46 55 139", "poses_and_their_eV_above_it_on_the_structures_mesh": [["Br to 2 Al", 0.0], ["Br to 1 Al", 0.11]], "structure_Å": "Br1 0.00 0.00 2.26; Al(s) 1.37 0.27 0.09; Al(s) -1.37 0.27 0.09"}, "run_times": ["a search for a fragment's poses with the learned potential PET-MAD (85 atoms): 47 s on 16 vCPUs (AMD EPYC).", "relaxations with a learned potential, and not DFT (85 atoms): 3 s on one shared H100.", "rev-vdW-DF2 relaxation of a slab, 3 runs (84 to 85 atoms): 35 to 64 s each on 16 vCPUs (AMD EPYC, Intel Xeon).", "rev-vdW-DF2 single point on a slab, with a search for lower electronic states, 3 runs (84 to 85 atoms): 18 to 273 s each on 16 vCPUs (AMD EPYC).", "r²SCAN+rVV10 single point on a slab, with a search for lower electronic states, 2 runs (84 to 85 atoms): 126 to 201 s each on 16 vCPUs (AMD EPYC, Intel Xeon).", "optB88-vdW single point on a slab, with a search for lower electronic states, 2 runs (84 to 85 atoms): 29 to 45 s each on 16 vCPUs (AMD EPYC).", "RPBE single point on a slab, with a search for lower electronic states, 2 runs (84 to 85 atoms): 28 to 68 s each on 16 vCPUs (AMD EPYC, Intel Xeon).", "rev-vdW-DF2 force constants of an adsorbate by finite differences in the DFT code (85 atoms): 82 s on 16 vCPUs (AMD EPYC)."]}